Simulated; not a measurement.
{"formula": "Hf3ZrBi4", "space_group": "Pmmn", "property": "electric field gradients and quadrupole couplings", "method": {"name": "r²SCAN+rVV10", "program": "dft", "known_error": "In our tests on 74 crystals, 83 quadrupole couplings of various elements lay typically 10% from the measured ones, and within 25% four times in five, though small ones can be far off."}, "notes": ["The gradients are for atoms at rest. Vzz is the tensor's principal value of largest size. A coupling is the size of eQVzz/h, for the isotope's tabulated quadrupole moment Q (Stone, IAEA, INDC(NDS)-0833, 2021, and for Bi arXiv:2503.19488). A site's number counts its element's sites in the structure's order. The gradients are calculated with harder PAW data than usual, which can change the gradients at elements other than Bi by about a tenth.", "Spin–orbit coupling is left out, which can move the gradients at and beside Hf and Bi. In our tests it moved some heavy elements' by next to nothing, and Bi's in Bi₂Se₃ by over half."], "caution": "Some of these results are doubtful; see the notes after them.", "structure": {"origin_choice": 2, "cell": {"a": 5.432, "b": 10.864, "c": 6.956}, "sites": [["Hf", "2a", 0.25, 0.25, 0.1261], ["Hf", "4e", 0.25, 0.5002, 0.8715], ["Zr", "2b", 0.25, 0.75, 0.1343], ["Bi", "2a", 0.25, 0.25, 0.6854], ["Bi", "2b", 0.25, 0.75, 0.688], ["Bi", "4e", 0.25, 0.0018, 0.3129]], "relaxed_in": "r²SCAN+rVV10", "starting_structure": "a calculated one from the Alexandria database"}, "values": {"sites": {"Hf1": {"Vzz_1e21_V_per_m2": 13.1, "asymmetry": 0.14, "isotope": "177Hf", "quadrupole_coupling_size_MHz": 1070, "highest_NQR_line_MHz": 229}, "Hf2": {"Vzz_1e21_V_per_m2": 13.3, "asymmetry": 0.05, "isotope": "177Hf", "quadrupole_coupling_size_MHz": 1081, "highest_NQR_line_MHz": 232}, "Zr": {"Vzz_1e21_V_per_m2": 6.91, "asymmetry": 0.06, "isotope": "91Zr", "quadrupole_coupling_size_MHz": 29.4, "highest_NQR_line_MHz": 8.82}, "Bi1": {"Vzz_1e21_V_per_m2": 14.9, "asymmetry": 0.43, "Vzz_axis": "along c (towards a neighbouring Hf)", "isotope": "209Bi", "quadrupole_coupling_size_MHz": 152, "highest_NQR_line_MHz": 25.0}, "Bi2": {"Vzz_1e21_V_per_m2": 12.3, "asymmetry": 0.32, "Vzz_axis": "along c (towards a neighbouring Zr)", "isotope": "209Bi", "quadrupole_coupling_size_MHz": 126, "highest_NQR_line_MHz": 20.8}, "Bi3": {"Vzz_1e21_V_per_m2": 15.5, "asymmetry": 0.05, "Vzz_axis": "along c (towards a neighbouring Hf)", "isotope": "209Bi", "quadrupole_coupling_size_MHz": 158, "highest_NQR_line_MHz": 26.4}}}, "ground_state": {"method": "r²SCAN+rVV10", "program": "dft", "energy_above_hull_meV_per_atom": 50, "magnetic_order": "none"}, "notes_on_the_results": {"notes": ["By Löwdin's projections, Bi1's p orbital along the axis of Vzz holds 1.16 electrons, and the two across it 1.17 each on average; Bi2's p orbital along the axis of Vzz holds 1.17 electrons, and the two across it 1.18 each on average; Bi3's p orbital along the axis of Vzz holds 1.16 electrons, and the two across it 1.17 each on average. These counts move charge from anions to cations, so they compare only between sites with like neighbours, and to about 0.03 electron. In our tests an imbalance of under 0.2 electron followed the gradient poorly.", "At Hf1, Hf2 and Zr, a coarser mesh of k-points may change the gradient by up to a quarter, or by 0.04 × 10²¹ V/m² where it is small."]}, "run_times": {"this_property": ["r²SCAN+rVV10 single point with electric field gradients, 2 runs (16 atoms, 800 eV cutoff): 1.8 min (240 k-points) and 2.7 min (480 k-points) on 16 vCPUs (Intel Xeon).", "r²SCAN+rVV10 single point (16 atoms, 240 k-points): 61 s on 16 vCPUs (Intel Xeon).", "Together these used 88 vCPU-minutes."]}}